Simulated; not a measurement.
{"material": "amorphous SiO₂/largely crystalline HfO₂ with an oxide layer of 75% Ce and 25% Ga", "family": "dipole layers between amorphous silica and largely crystalline hafnia", "design": {"dopant": "Ce", "codopant": "Ga", "share": 25}, "added_cations_1e14_per_cm2": {"Ce": 5.44, "Ga": 1.81}, "method": "Learned potentials made this structure. NEP89 quenched the two films, and PET-MAD relaxed them, and then, with every mass set to 25 u, melted the middle of the stack at 5000 K, held it at 3200 K for 4.5 ps, cooled it to 1400 K in 9 ps and then to 100 K, and relaxed it. r²SCAN at 500 eV (PAW, Γ point, dipole correction) then relaxed it for up to 12 steps, towards 0.12 eV/Å. Atoms tagged 0 stayed where the potentials put them, and those tagged 2 moved as one body. The undoped stacks' and crystalline oxides' values were calculated beforehand in the DFT code, with the same PAW files. A threshold shift is the vacuum step of a blank, which is the same stack with a layer of HfO₂, less this stack's.", "check_against_measurements": "This method missed its check: for six elements, differences between mean shifts were 0.32 V off, where 0.25 was allowed and predicting no change gives 0.44. That supports a large change's direction, and not its size. The other quantities are unchecked. No measured shift was compared for Ce. No measured shift was compared for Ga.", "limits": "There is no silicon channel, gate metal or fixed charge, and the layer was put at the interface by hand. The potentials have no explicit long-range electrostatics. PET-MAD's energies favour large dipoles more than r²SCAN's do, so it probably exaggerates differences between layers. The slab's free faces can set its gap. The melt's height is fixed by an assumed volume for each oxide, which the added thickness mostly repeats.", "note": "This is one small glass. Its step scatters from glass to glass by 0.6 to 1.2 V, depending on the layer, so only the mean of many is a prediction. A state's shares are as the DFT code divides it among the atoms, and another division would give other shares.", "zero_of_the_shifts": "The blank only adds HfO₂ to HfO₂, which should shift nothing, yet its vacuum step lies 0.26 ± 0.05 V from that of the stack with no layer, for an unknown cause. So the zero of these shifts is unsure by about that much, and those from the blank were mostly more negative than the measured ones.", "threshold_shift_of_all_cells_V": {"mean": -0.463, "standard_error": 0.065, "cells": 123, "mean_from_the_stack_with_no_layer": -0.201}, "left_out_of_the_mean_because": "the gap was under 0.2 eV", "r2SCAN": {"vacuum_step_hafnia_less_silica_eV": 0.112, "slab_gap_eV": 0.037, "highest_filled_state_shares": {"Si": 0.0, "O": 0.94, "Hf": 0.05, "Ce": 0.01, "Ga": 0.0}, "lowest_empty_state_shares": {"Si": 0.0, "O": 0.03, "Hf": 0.0, "Ce": 0.97, "Ga": 0.0}, "threshold_shift_V": -1.806, "largest_force_left_eV_per_angstrom": 0.099, "dopants": {"Ce": {"effective_coordination_number": 4.5, "oxygen_bond_angstrom": 2.201, "share_of_its_oxygens_on_Si": 0.52, "share_of_its_oxygens_on_Hf": 0.56}, "Ga": {"effective_coordination_number": 4.32, "oxygen_bond_angstrom": 1.877, "share_of_its_oxygens_on_Si": 0.33, "share_of_its_oxygens_on_Hf": 0.56}}, "Si_O_Si_bridges": 37, "oxygens_on_one_Si": 22, "O_O_bonds": 0}, "structure_from_the_learned_potentials": {"cell_angstrom": [10.5, 10.5, 29.0], "elements": "Si O O O O O Si O O O O O Si Si O Si O O O Si O O O Si O Si Si Si O O Si Si O Si Si Si O O O Si Si O Si O O Si O O O O O Si O Si O O O O Si O Si O Si O O O O O O O O O O O O O O O Hf Hf O O O O O Hf Hf Hf Hf O O O O O O O Hf O Hf Hf O Hf O Hf Hf O O O O O Hf O O O O O O Hf O O O Hf O O Hf Hf O Hf O O Hf O Hf Hf O Hf O O O O O O Hf Hf Ce Ce O O Ce Ce Ga Ce Ce O O O O O O O O Ga O O O O O", "tags": "11011111001111111000010010000111011000100000100000101010101000101110011111122212122121211121221121222221222111211212211212111112221221221112221111111111111111111111111", "positions_angstrom": [[9.63, 0.456, 11.022], [2.402, 7.315, 15.352], [5.498, 1.942, 7.669], [4.123, 8.643, 13.112], [8.002, 0.798, 11.033], [2.154, 9.121, 11.302], [0.835, 8.511, 10.539], [8.195, 2.273, 16.289], [8.62, 5.064, 6.569], [3.021, 6.167, 7.876], [0.203, 2.689, 15.635], [7.821, 3.522, 10.864], [2.956, 9.734, 12.597], [7.398, 2.18, 11.72], [3.782, 0.537, 12.054], [9.668, 1.694, 16.448], [8.031, 2.141, 13.201], [2.45, 4.68, 5.666], [6.457, 4.384, 7.898], [3.416, 8.642, 6.13], [3.221, 0.674, 7.309], [8.263, 5.645, 9.152], [1.993, 8.897, 6.926], [6.089, 3.212, 6.847], [8.802, 5.451, 20.236], [8.752, 9.887, 7.191], [2.376, 6.126, 6.361], [6.188, 8.374, 7.681], [5.011, 3.895, 5.843], [3.917, 1.638, 9.762], [9.267, 7.228, 12.3], [4.206, 1.915, 11.353], [9.232, 0.253, 5.892], [7.8, 5.132, 10.657], [1.918, 5.782, 15.175], [0.744, 7.982, 7.453], [3.233, 3.182, 7.662], [9.786, 8.64, 7.364], [1.058, 7.806, 9.074], [7.53, 5.58, 7.685], [8.826, 3.444, 6.47], [0.48, 1.343, 7.509], [0.002, 1.269, 5.95], [3.533, 9.895, 5.1], [8.836, 5.722, 11.788], [3.462, 3.5, 6.062], [7.404, 2.807, 5.999], [4.726, 8.61, 7.064], [8.807, 0.345, 8.511], [3.287, 2.171, 5.156], [0.188, 7.453, 11.566], [3.953, 1.818, 8.211], [10.236, 9.661, 10.249], [2.821, 0.724, 5.703], [9.376, 7.602, 13.88], [9.991, 2.781, 5.543], [5.779, 2.132, 11.611], [9.069, 2.975, 8.012], [6.554, 5.588, 14.991], [6.768, 6.92, 7.263], [9.789, 1.638, 8.57], [0.836, 6.633, 6.523], [5.203, 8.468, 14.414], [7.237, 9.408, 7.017], [2.081, 10.214, 13.829], [10.249, 1.714, 10.119], [10.006, 0.189, 12.56], [3.229, 7.18, 5.449], [1.272, 0.677, 5.189], [0.246, 5.682, 15.206], [3.372, 3.3, 11.612], [6.11, 8.489, 9.294], [3.628, 5.325, 20.207], [6.153, 5.514, 19.988], [9.015, 2.118, 20.243], [9.989, 5.419, 23.851], [1.932, 5.425, 23.89], [7.5, 3.677, 22.082], [1.61, 1.084, 15.225], [0.784, 0.169, 23.471], [0.719, 10.0, 19.333], [10.027, 3.668, 21.894], [1.934, 8.918, 23.89], [5.393, 4.647, 15.569], [4.734, 5.431, 23.832], [2.72, 8.502, 16.9], [3.365, 8.924, 22.356], [10.102, 3.866, 19.641], [4.686, 0.084, 19.79], [3.62, 8.806, 20.365], [4.736, 1.93, 23.834], [1.432, 3.213, 19.011], [10.026, 7.171, 21.894], [4.775, 7.176, 21.873], [8.721, 7.307, 18.051], [6.802, 3.689, 18.357], [8.617, 5.426, 22.378], [9.952, 0.44, 15.382], [8.617, 1.927, 22.378], [0.785, 7.171, 23.472], [7.502, 7.178, 22.082], [6.025, 0.179, 23.466], [4.734, 8.928, 23.83], [4.134, 3.164, 16.159], [0.786, 3.67, 23.473], [2.246, 0.171, 22.072], [4.774, 3.674, 21.877], [10.283, 1.397, 17.922], [0.64, 7.667, 17.324], [5.89, 1.703, 19.514], [6.027, 3.678, 23.465], [1.652, 10.156, 16.604], [5.965, 8.971, 19.467], [7.174, 5.428, 23.895], [0.866, 5.657, 19.604], [2.249, 3.674, 22.075], [9.99, 8.927, 23.85], [1.967, 1.04, 18.512], [6.027, 6.931, 17.971], [1.936, 1.92, 23.89], [4.096, 3.794, 18.168], [6.027, 7.178, 23.462], [7.807, 0.275, 18.152], [5.417, 1.794, 16.594], [7.646, 5.514, 18.479], [9.556, 7.143, 16.1], [8.836, 8.956, 20.223], [3.366, 1.923, 22.358], [7.177, 1.93, 23.9], [7.499, 0.18, 22.084], [5.279, 3.695, 19.76], [7.174, 8.93, 23.896], [3.365, 5.426, 22.358], [9.38, 0.294, 19.54], [2.246, 7.174, 22.071], [8.617, 8.929, 22.376], [3.217, 7.051, 18.298], [3.247, 1.57, 20.124], [9.321, 4.438, 17.964], [4.773, 0.177, 21.877], [9.994, 1.92, 23.846], [10.025, 0.167, 21.891], [4.772, 7.159, 19.696], [2.454, 4.978, 18.512], [5.954, 7.967, 11.354], [3.999, 5.379, 9.708], [3.971, 6.992, 10.704], [2.523, 5.258, 13.777], [6.892, 8.796, 17.554], [10.48, 7.598, 19.527], [6.885, 1.947, 17.669], [8.54, 9.955, 13.97], [9.327, 3.819, 14.141], [6.289, 5.76, 10.793], [5.854, 6.951, 14.285], [3.547, 10.2, 18.198], [8.06, 8.229, 11.798], [4.683, 8.802, 15.902], [6.396, 9.429, 13.812], [3.025, 2.459, 14.426], [7.443, 4.821, 13.871], [2.307, 3.594, 13.142], [2.556, 1.957, 16.832], [8.38, 8.823, 15.893], [7.745, 5.975, 16.101], [2.476, 4.873, 16.438], [0.471, 3.385, 13.004]]}, "structure_after_r2SCAN": {"cell_angstrom": [10.5, 10.5, 29.0], "elements": "Si O O O O O Si O O O O O Si Si O Si O O O Si O O O Si O Si Si Si O O Si Si O Si Si Si O O O Si Si O Si O O Si O O O O O Si O Si O O O O Si O Si O Si O O O O O O O O O O O O O O O Hf Hf O O O O O Hf Hf Hf Hf O O O O O O O Hf O Hf Hf O Hf O Hf Hf O O O O O Hf O O O O O O Hf O O O Hf O O Hf Hf O Hf O O Hf O Hf Hf O Hf O O O O O O Hf Hf Ce Ce O O Ce Ce Ga Ce Ce O O O O O O O O Ga O O O O O", "tags": "11011111001111111000010010000111011000100000100000101010101000101110011111122212122121211121221121222221222111211212211212111112221221221112221111111111111111111111111", "positions_angstrom": [[9.471, 0.492, 10.974], [1.932, 7.449, 14.974], [5.498, 1.942, 7.669], [3.749, 8.655, 12.91], [7.845, 0.88, 10.914], [1.989, 9.28, 11.106], [0.683, 8.56, 10.472], [7.659, 2.374, 16.029], [8.62, 5.064, 6.569], [3.021, 6.167, 7.876], [-0.304, 2.85, 15.365], [7.718, 3.58, 10.859], [2.696, 9.846, 12.46], [7.204, 2.223, 11.636], [3.602, 0.642, 12.043], [9.154, 1.904, 16.217], [7.737, 2.107, 13.14], [2.45, 4.68, 5.666], [6.457, 4.384, 7.898], [3.416, 8.642, 6.13], [3.221, 0.674, 7.309], [8.226, 5.669, 9.162], [1.993, 8.897, 6.926], [6.089, 3.212, 6.847], [8.233, 5.5, 19.871], [8.752, 9.887, 7.191], [2.376, 6.126, 6.361], [6.188, 8.374, 7.681], [5.011, 3.895, 5.843], [3.829, 1.597, 9.737], [9.098, 7.362, 12.169], [4.016, 1.995, 11.305], [9.232, 0.253, 5.892], [7.661, 5.183, 10.632], [1.474, 5.914, 14.786], [0.744, 7.982, 7.453], [3.233, 3.182, 7.662], [9.786, 8.64, 7.364], [0.992, 7.801, 9.063], [7.53, 5.58, 7.685], [8.826, 3.444, 6.47], [0.48, 1.343, 7.509], [0.002, 1.269, 5.95], [3.533, 9.895, 5.1], [8.65, 5.822, 11.78], [3.462, 3.5, 6.062], [7.404, 2.807, 5.999], [4.726, 8.61, 7.064], [8.807, 0.345, 8.511], [3.287, 2.171, 5.156], [0.067, 7.488, 11.51], [3.953, 1.818, 8.211], [10.024, 9.651, 10.234], [2.821, 0.724, 5.703], [9.103, 7.814, 13.713], [9.991, 2.781, 5.543], [5.59, 2.26, 11.506], [9.069, 2.975, 8.012], [6.111, 5.585, 14.623], [6.768, 6.92, 7.263], [9.789, 1.638, 8.57], [0.836, 6.633, 6.523], [4.831, 8.496, 14.172], [7.237, 9.408, 7.017], [1.768, 10.29, 13.649], [10.207, 1.715, 10.123], [9.797, 0.274, 12.521], [3.229, 7.18, 5.449], [1.272, 0.677, 5.189], [-0.202, 5.779, 14.824], [3.159, 3.391, 11.422], [6.046, 8.503, 9.285], [3.037, 5.394, 19.823], [5.574, 5.578, 19.658], [8.405, 2.205, 19.882], [9.347, 5.487, 23.474], [1.29, 5.493, 23.513], [6.858, 3.745, 21.705], [1.101, 1.206, 14.912], [0.142, 0.237, 23.094], [0.171, 10.081, 18.992], [9.384, 3.736, 21.517], [1.291, 8.986, 23.513], [4.896, 4.739, 15.217], [4.092, 5.499, 23.455], [2.203, 8.607, 16.566], [2.722, 8.991, 21.979], [9.557, 3.922, 19.292], [4.101, 0.153, 19.44], [2.987, 8.866, 19.975], [4.093, 1.998, 23.457], [0.902, 3.317, 18.648], [9.384, 7.239, 21.517], [4.133, 7.243, 21.496], [8.25, 7.324, 17.709], [6.228, 3.765, 18.02], [7.975, 5.494, 22.001], [9.463, 0.593, 15.222], [7.974, 1.994, 22.001], [0.142, 7.239, 23.096], [6.86, 7.246, 21.706], [5.383, 0.247, 23.089], [4.092, 8.996, 23.453], [3.646, 3.251, 15.821], [0.144, 3.738, 23.096], [1.604, 0.239, 21.695], [4.132, 3.742, 21.5], [9.762, 1.562, 17.674], [0.173, 7.77, 16.979], [5.29, 1.769, 19.136], [5.384, 3.746, 23.088], [1.111, 10.267, 16.282], [5.37, 9.035, 19.185], [6.532, 5.496, 23.518], [0.306, 5.742, 19.22], [1.606, 3.742, 21.698], [9.347, 8.995, 23.473], [1.412, 1.136, 18.161], [5.551, 6.995, 17.655], [1.294, 1.988, 23.513], [3.545, 3.877, 17.8], [5.384, 7.246, 23.085], [7.287, 0.368, 17.851], [4.918, 1.866, 16.198], [7.1, 5.549, 18.153], [9.103, 7.223, 15.799], [8.239, 9.021, 19.798], [2.723, 1.991, 21.981], [6.534, 1.998, 23.523], [6.856, 0.248, 21.707], [4.69, 3.777, 19.424], [6.532, 8.998, 23.519], [2.722, 5.494, 21.981], [8.853, 0.382, 19.255], [1.604, 7.242, 21.694], [7.974, 8.997, 22.0], [2.709, 7.126, 17.902], [2.651, 1.633, 19.761], [8.788, 4.476, 17.605], [4.131, 0.244, 21.5], [9.352, 1.988, 23.47], [9.382, 0.235, 21.514], [4.208, 7.221, 19.339], [1.903, 5.061, 18.12], [5.779, 8.017, 11.344], [3.925, 5.367, 9.697], [3.823, 6.993, 10.619], [2.074, 5.402, 13.376], [6.484, 8.858, 17.374], [9.957, 7.678, 19.232], [6.321, 2.014, 17.371], [8.15, 10.144, 13.829], [8.926, 4.005, 13.871], [6.128, 5.781, 10.671], [5.479, 6.99, 13.912], [3.007, 10.267, 17.823], [7.888, 8.297, 11.563], [4.315, 8.835, 15.639], [6.015, 9.405, 13.438], [2.547, 2.562, 14.1], [6.907, 4.782, 13.464], [1.87, 3.703, 12.831], [2.044, 2.052, 16.488], [7.896, 8.908, 15.61], [7.33, 5.98, 15.677], [1.99, 4.978, 16.035], [0.055, 3.452, 12.692]]}, "run_times": ["melt and quench of 2 cells with the learned potential PET-MAD, 64 runs (167 atoms): 2,063 to 5,001 s each on 4 vCPUs (AMD EPYC, Intel Xeon).", "r²SCAN relaxation, 128 runs (167 atoms): 434 to 13,799 s each on 16 vCPUs (AMD EPYC, Intel Xeon).", "HSE06 single point, 4 runs (167 atoms): 563 to 1,136 s each on 16 vCPUs (AMD EPYC, Intel Xeon)."]}